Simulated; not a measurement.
{"formula": "Ni2CuAuZn4", "space_group": "R-3m", "property": "optical response and colour of a metal", "method": {"name": "r²SCAN", "program": "dft", "known_error": "In our tests on 21 metals, its reflectance near 633 nm missed the measured one by 4 percentage points in the median, but by 19 to 28 in copper, TiN and AuAl₂, and in an earlier test by 38 in VN."}, "notes": ["The spectrum is that of independent particles, without local fields or spin–orbit coupling. The free electrons' damping isn't calculated, but taken as 0.1 eV. The transitions between bands are smeared by 0.1 eV, and their lifetimes, which would smooth peaks and dips, are left out.", "A reflectance is a flat surface's at normal incidence, and the colour is that of its mirror reflection in daylight. They and ε are means over polarisations. The film is free-standing and has that mean ε, and the sunlight is AM1.5G. The sphere is far smaller than the wavelength, and a value for a range is a mean over photon energy. The dip is the lowest clear local minimum from 390 to 750 nm, and its place is only rough.", "The lowest plasmon is taken as the first energy at which ε₁ rises through zero with an ε₂ under 2, or under 5 if that zero is sharp. The strongest peak of energy loss can lie far higher. Over 8 eV ε₁ often grazes zero, so the plasmon can be many eV wide, and another zero could have counted. Its energy hasn't been tested against measurement."], "structure": {"cell": {"a": 4.158, "c": 20.537}, "sites": [["Ni", "6c", 0, 0, 0.2493], ["Cu", "3a", 0, 0, 0], ["Au", "3b", 0, 0, 0.5], ["Zn", "6c", 0, 0, 0.1191], ["Zn", "6c", 0, 0, 0.3704]], "relaxed_in": "r²SCAN", "starting_structure": "a calculated one from the Alexandria database"}, "values": {"unscreened_plasma_energy_of_free_electrons_eV": 6.66, "least_unscreened_plasma_energy_over_polarisations_eV": 6.0, "polarisation_of_plasmon_and_onset": "across c", "lowest_plasmon_eV": 13.09, "interband_onset_eV": null, "reflectance_percent": {"450 nm": 51, "550 nm": 43, "633 nm": 57, "650 nm": 62}, "permittivity_at_633_nm": {"ε1": -5.4, "ε2": 7.8}, "dip_in_reflectance": {"wavelength_nm": 550, "reflectance_percent": 43}, "interband_ε2": {"0.5 eV": 95, "0.75 eV": 27, "1 eV": 11, "1.25 eV": 8.8, "1.5 eV": 9.4, "2 eV": 7.3, "3 eV": 11, "5 eV": 7.2}, "plasmonic_quality_−ε1/ε2_at_633_nm": 0.7, "colour_CIELAB": {"L*": 73, "a*": 10, "b*": -5, "C*": 11}, "sunlight_absorbed_by_an_opaque_piece_percent": 30, "daylight_through_a_10_nm_film_percent": 40, "width_of_hyperbolic_range_eV": 0.0, "absorption_of_a_small_sphere_in_water_um2_per_um3": {"400 to 700 nm": 22, "700 to 1350 nm": 4.0}, "mean_interband_ε2_from_800_to_2500_nm": 22}, "ground_state": {"method": "r²SCAN", "program": "dft", "energy_above_hull_meV_per_atom": 44, "magnetic_order": "none"}, "notes_on_the_results": {"notes": ["The free electrons' plasma energy is 6.66 eV (7.0 across c and 6.0 along c). The plasmon is given for light polarised across c, where the crystal conducts best. That polarisation's ε₁ first rises through zero at 2.30 eV, but with an ε₂ of 11 that is too damped to count as a plasmon. The lowest zero that is sharp, or has little loss, is the plasmon at 13.09 eV.", "Up to 8 eV, the mean ε₂ of the transitions between bands has local peaks of 14 at 2.6 eV and 9.3 at 5.2 eV. For light polarised across c, the ε₂ of the transitions between bands is already over 1 at 0.3 eV, the lowest energy that is looked at, so no onset is given. A clear window, in which it stays under 1 just above the plasmon, is looked for only where the plasmon lies under 5 eV.", "Between 0.5 and 5 eV, a small sphere of it in water absorbs with its most prominent peak at 4.56 eV, where its cross-section for each volume is 75 μm² per μm³ and ε is −1.6 + 5.3i for the polarisation that absorbs most. The sphere's plasmon needs ε₁ near −3.5 and a small ε₂.", "From 2.23 eV to 2.30 eV, ε₁ is negative for one polarisation and positive for another, and that is the widest of several such stretches. But to count as hyperbolic it has to be larger in size than ε₂ in both, and no such range is 0.05 eV wide. Within that stretch it comes nearest at 2.25 eV, where ε is −0.29 + 11i across c and 0.34 + 9.3i along c."]}, "run_times": {"this_property": ["r²SCAN single point with independent-particle optics (8 atoms, 784 k-points, 106 bands, k·p interpolation between the k-points): 91 s on 4 vCPUs (AMD EPYC)."]}}